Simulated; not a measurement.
{"formula": "Th2O(PO4)2", "space_group": "Cmce", "property": "point defect", "of": {"defect": "Ta on Th's site"}, "method": {"name": "r²SCAN supercell at one k-point, searched from several starting structures in PBEsol, corrected for its size, and set against HSE06's band edges", "program": "VASP 6.6.1, with our DFT code for the band edges and the permittivity, and pydefect 0.10.1 for the correction"}, "notes": ["Charges from +1 to −3 were calculated, in a supercell of 104 atoms whose images lie 11.7 Å apart. There, at one mean-value k-point, away from Γ, VASP relaxed 23 defect structures with PBEsol, and then, with r²SCAN, the best at each charge that the defect held. A relaxation stops, often at its first step in the second functional, once it is predicted to gain under 4 meV more in the first or 8 meV in the second, and that gain is counted. One that runs out of steps may have up to 50 meV left. The size correction (after Kumagai and Oba) uses a static permittivity of 8.7 to 9.6 by axis.", "The band edges are HSE06's, by our DFT code, 7.0 eV apart. Aligned by the mean electrostatic potential, HSE06's valence-band top lies 0.79 eV below r²SCAN's, and its conduction-band bottom 0.38 eV above r²SCAN's, whose gap is 5.78 eV with the supercell's settings. These values leave out spin–orbit coupling, which narrows the ground state's gap by 0.10 eV. Unless it is said below, a deep level stays put while those edges move, so its depth changes by that edge's shift.", "Each charge's spin was chosen at a k-point that splits degenerate levels, and in PBEsol unless another came close there, so a higher one may be the true one. Only the nearest neighbours are listed, so longer bonds may be left out.", "The remaining notes are on the crystal's structure and ground state.", "The gap in r²SCAN is typically 20 to 30% too narrow, by our tests."], "caution": "Some of these results are doubtful; see the notes after them.", "structure": {"cell": {"a": 7.219, "b": 9.266, "c": 12.915}, "sites": [["Th", "8f", 0, 0.2072, 0.0725], ["P", "8f", 0, 0.1104, 0.3595], ["O", "4a", 0, 0, 0], ["O", "8f", 0, 0.0519, 0.6236], ["O", "8f", 0, 0.1462, 0.2448], ["O", "16g", 0.167, 0.1822, 0.416]], "relaxed_in": "r²SCAN", "starting_structure": "a calculated one from the Materials Project"}, "values": {"stable_charges": null, "transition_levels": null, "formation_energy_with_fermi_level_at_valence_band_top_eV": null, "formation_energy_with_fermi_level_in_mid_gap_eV": null}, "ground_state": {"method": "r²SCAN", "program": "our DFT code", "energy_above_hull_meV_per_atom": 9, "magnetic_order": "none"}, "notes_on_the_results": {"notes": ["The defect's levels aren't settled, since at a charge of −3 a run didn't finish or didn't settle.", "The study goes on without counting those runs of the defect, so none of the numbers below is settled. As the Fermi level rises through the gap, the defect's charge goes from +1 to 0, then −1, then −2. (+1/0) lies 4.31 eV above the valence-band top and 2.64 eV below the conduction-band bottom. (0/−1) lies 5.79 eV above the valence-band top and 1.16 eV below the conduction-band bottom. (−1/−2) lies 6.68 eV above the valence-band top and 0.27 eV below the conduction-band bottom. A missing state could only deepen the donor level.", "At a charge of +1, it has 7 O at 1.82 to 2.30 Å, where Th had 7 O at 2.14 to 2.57 Å. At a charge of 0, with one unpaired electron and 90% of the atoms' spin on one Ta, it has 6 O at 1.85 to 2.35 Å, where Th had 7 O at 2.14 to 2.57 Å (of which 1 O is now 3.23 Å away). At a charge of −1, with two unpaired electrons and 90% of the atoms' spin on one Ta, it has 6 O at 1.99 to 2.43 Å, where Th had 7 O at 2.14 to 2.57 Å (of which 1 O is now 3.25 Å away). At a charge of −2, with one unpaired electron and 85% of the atoms' spin on one Ta, it has 5 O at 2.03 to 2.22 Å, where Th had 7 O at 2.14 to 2.57 Å (of which 2 O are now 3.35 to 3.43 Å away), and lies 0.7 Å off the site, and 2 O atoms have moved 0.9 to 1.0 Å off their sites.", "Formation energy, not settled: 1.49 eV with the Fermi level in mid-gap (−1.99 eV at the valence-band top and 0.90 eV at the conduction-band bottom), under the conditions of growth that favour the defect most, with chemical potentials, counted from the elements at 0 K, of −2.14 eV for Ta and −5.57 eV for Th, in equilibrium with solid ThO₂ from the Materials Project, solid Th₄(PO₄)₄(P₂O₇) from the Materials Project, solid TaP₂ (structure by analogy) and solid ThTa₂O₇ from the Materials Project. Where the energy is below zero, the defect would form until it had moved the Fermi level. These energies put the crystal 9 meV per atom above its competing phases of other formulas, which is within the functional's error, so it is taken as level with them, which narrows the chemical potentials' range or fixes them.", "At a charge of 0 the defect can capture a hole from the valence-band top, which frees 4.31 eV. Its luminescence isn't settled, since its levels aren't, so these numbers are only for information. The atoms then move, by 5.7 amu^½ Å in mass-weighted distance, and give 1.34 eV to phonons, so the emission peaks at 2.97 eV. Of that relaxation, 0.41 eV is the correction for the cell's size, mostly for the ions' polarisation beyond it. The motion and its forces are only those within the cell. By the forces that set off that motion, the phonons' mean energy is 83 meV, and so the Huang–Rhys factor is 16. That makes the band 0.78 eV wide at half its height in the cold, and 0.82 eV at 300 K. The two states' parabolas cross 1.6 eV up, which is the classical barrier to capture without light. Any error in HSE06's gap passes into these energies.", "At a charge of −3 at least one starting structure didn't settle, or rearranged the whole cell, and is left out. Where Ta has a partly filled d or f shell, its levels are less sure, since r²SCAN misplaces such a shell. Much of the conduction-band bottom lies on Th, whose 5f levels r²SCAN misplaces, so the defect's levels are less sure than usual. That near the conduction-band bottom, and at so high a charge, (−1/−2) may not lie in the gap at all, given the error of the correction for the cell's size."], "on_the_method": {"known_error": "Twenty donors' levels were 0.15 eV from measured ones on average, but the seven deeper than 0.1 eV were 0.4 off and the worst 1.4; formation energies were 0.5 eV off for Schottky and Frenkel pairs, nearly all in halides, and a like calculation of neutral oxygen vacancies was 0.8 eV off."}}, "run_times": {"this_property": ["Our DFT code, r²SCAN single point (26 atoms, 24 k-points): 16 s on 4 vCPUs (Intel Xeon).", "Our DFT code, HSE06 single point (26 atoms, 16 k-points): 49 s on 16 vCPUs (AMD EPYC).", "Our DFT code, r²SCAN single point with band energies (26 atoms, 75 k-points, bands at 4 k-points): 6 s on 16 vCPUs (AMD EPYC).", "Our DFT code, r²SCAN DFPT Γ-point phonons, permittivity and Born charges with their ground state (26 atoms, 24 k-points, further k-points of its own for the field's response): 84 s on 16 vCPUs (Intel Xeon).", "pydefect, finite-size charge corrections, 25 runs: 2 to 5 s each on 4 vCPUs, summing to 54 s.", "Its runs, timed or not, include those on the perfect crystal, and any on an element, but not those behind its hull of competing phases."]}}